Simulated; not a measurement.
{"film": "amorphous Ga–Zn oxide (Ga:Zn = 2:1)", "defect": "an oxygen vacancy", "method": "Plane-wave PAW DFT in VASP 6.6.1, with the potentials In_d, Ga_d_GW, Zn, O and H, at 450 eV, in a periodic amorphous cell of about 72 metal atoms, made self-consistent at the one k-point (¼, ¼, ¼). Each run begins with a rough one in PBEsol, which in a charged cell gives a BRMIX warning, as it starts from neutral atoms. Every run is a single point at a structure that r²SCAN relaxed in our DFT code, in a cell that a learned potential had quenched. A defect's structure is a minimum from a search about one site. It needn't be the lowest there, nor its charge the stable one. The cell has one defect for about 100 O, and a uniform background cancels any charge. Its O are matched to the perfect film's by the least movement, which also names any vacant site, and a distance from the defect is from the nearest of that site and its H. The O K edge is the absorption of X-rays by one O's 1s electron, in the dipole approximation, as the mean of three polarisations. The cell is made self-consistent, without spin, with a whole 1s electron or half of one taken from that O and from the cell, in the meta-GGA r²SCAN or LAK. With that density held, the empty levels are found at four special k-points. A line's energy is its level, plus the cost in total energy of the whole hole in the same functional, plus one constant for each method, which puts crystalline ZnO's highest peak at 537.6 eV, the median of seven published spectra, which span 1.1 eV. Lines are Gaussians, 1 eV wide at half height, and there are no vibrations or excitations of a second electron. Everything is for 528 to 548 eV. The edge is where the cross-section first reaches 0.25 Mb, the mean energy is weighted by it, and a peak is a maximum that stands out by 3% of the highest. An initial-state shift is the depth of r²SCAN's 1s level with no hole, less the mean in the perfect cell. For that, the levels of the half of the atoms that lie furthest from the defect are aligned with the perfect cell's. The O is the hydroxyl's, or at a vacancy the one within 4 Å whose level the vacancy changes most, up or down. It's compared with the O at the same site of the perfect film. A film's spectrum would be the mean over all its O. The initial-state shifts aren't corrected for the charged defect's periodic images or background. In, Ga and Zn count as bonded to O within 2.65, 2.35 and 2.5 Å, and to H within 2.45, 2.2 and 2.25, and H to O within 1.3.", "film's_making": "The film is modelled by 8 cubic, periodic and stoichiometric cells of 168 atoms, with no surface and no hydrogen of their own. A learned potential cooled each from a melt, at 10 K/ps from 1,900 to 700 K, at no pressure. r²SCAN relaxed the cells to zero pressure, though a cube keeps a shear stress of about 1 GPa, and aged them: it put a vacancy (neutral, and +2) or a proton at each O, or a hydride beside each metal atom, relaxed, undid that and relaxed again, and kept any form that was over 0.04 eV lower with no O–O or metal–metal bond. A wider search can still find lower ones. A sputtered or ALD film isn't made so, and its structure may differ.", "known_errors": "At three sites in r²SCAN with a whole hole, a 3×3×3 mesh in place of the four k-points changed the cross-section by 1% on average, and moved the edge and peaks by at most 0.1 eV, though a faint peak can come or go. No larger cell was tried, and no second code has repeated a spectrum.", "lab_check": "Six measured peaks of crystalline β-Ga₂O₃, In₂O₃ and Mg(OH)₂ were compared with our nearest ones. On the scale that we had fixed beforehand, from the highest peaks of ZnO and MgO, r²SCAN's with a whole hole were 1.0 eV off on average, or 30% of the peaks' spacing, which misses our bar of 15%. That matched different peaks of MgO, so after seeing the spectra we set the scale here on ZnO alone. On it the miss is 0.5 eV (15%) with a whole hole in either functional, which is no fresh test. Half a hole does as well on the oxides, but gives no separate first peak in the hydroxide. The heights weren't checked, and we found no measured spectrum of a film like these or of a defect.", "series": "O K edges: oxygen vacancies in amorphous Ga–Zn oxide (Ga:Zn = 2:1)", "cell": {"name": "cell 3, site 167", "atoms_with_no_defect": "Ga48 Zn24 O96", "side_Å": 12.69, "film's_density_g/cm³": 5.08}, "charge": "+2", "metals_about_the_vacant_site_in_the_perfect_film": "Ga3", "atoms_within_4_Å_of_the_defect_or_described_below,_by_their_numbers_in_this_cell,_xyz_in_Å": "the vacant site: 0.00 0.00 0.00; O 74: 0.28 0.98 1.09; Ga 14: -1.03 1.34 -0.25; Ga 1: 0.53 -0.78 1.66; O 99: 0.89 -1.99 0.19; O 162: -1.73 0.25 -1.55; Ga 26: 1.30 -1.39 -1.55; O 120: -0.24 2.45 -1.49; O 97: 0.81 -0.11 -2.79; O 133: 2.97 -0.62 -0.93; O 150: -0.82 -1.46 2.76; O 127: -2.33 2.10 0.78; Ga 45: 1.09 2.73 1.42; Zn 68: -0.68 1.16 -3.06; O 116: 1.99 -1.19 2.59; O 126: -3.64 -0.27 0.40; Zn 62: 3.65 0.79 0.23; O 102: 2.67 2.60 0.51; Ga 18: -3.54 0.13 -1.43; O 155: 0.89 -2.91 -2.52", "about_this_form": ["The film doesn't go back once this defect is undone, so its changes include a lasting rearrangement."], "O": "atom 99", "is": "the most changed O within 4 Å", "neighbours_(and_how_many_O_each_metal_has)": "Ga at 1.89 Å (4 O), Ga at 1.92 Å (4 O), Ga at 1.94 Å (4 O)", "from_the_defect_Å": 2.19, "in_the_perfect_film": "Ga at 1.82 Å (4 O), Ga at 1.89 Å (5 O), Zn at 2.09 Å (4 O)", "moved_from_there_Å": 0.98, "initial-state_shift_in_r²SCAN_eV": 0.81, "of_which_the_change_from_the_perfect_film_eV": 1.18, "absorption_in_the_perfect_film": {"cross-section_in_Mb_at_every_0.5_eV_from_528_eV": {"r²SCAN, whole hole": "0.00 0.00 0.00 0.00 0.00 0.00 0.02 0.07 0.20 0.42 0.71 1.00 1.11 1.06 0.90 0.71 0.62 0.59 0.59 0.64 0.64 0.62 0.68 0.72 0.65 0.53 0.43 0.40 0.44 0.51 0.51 0.46 0.45 0.47 0.48 0.48 0.48 0.46 0.48 0.49 0.46", "r²SCAN, half a hole": "0.00 0.00 0.00 0.00 0.00 0.01 0.04 0.10 0.20 0.33 0.53 0.80 1.05 1.15 1.07 0.92 0.79 0.73 0.71 0.68 0.65 0.70 0.85 0.89 0.79 0.63 0.52 0.50 0.58 0.65 0.61 0.57 0.57 0.57 0.56 0.55 0.53 0.53 0.58 0.59 0.52", "LAK, whole hole": "0.00 0.00 0.00 0.00 0.00 0.01 0.03 0.09 0.23 0.45 0.75 1.03 1.11 1.03 0.85 0.68 0.61 0.56 0.56 0.61 0.61 0.62 0.67 0.67 0.60 0.48 0.39 0.37 0.42 0.49 0.49 0.46 0.46 0.47 0.47 0.47 0.47 0.46 0.47 0.49 0.46"}, "peaks_in_eV_(and_Mb)": {"r²SCAN, whole hole": "534.0 (1.11), 539.4 (0.72), 542.7 (0.52)", "r²SCAN, half a hole": "534.5 (1.15), 539.3 (0.90), 542.6 (0.65), 547.3 (0.60)", "LAK, whole hole": "533.9 (1.11), 539.2 (0.69), 542.7 (0.50)"}, "edge_eV": {"r²SCAN, whole hole": 532.15, "r²SCAN, half a hole": 532.21, "LAK, whole hole": 532.07}, "mean_energy_eV": {"r²SCAN, whole hole": 539.07, "r²SCAN, half a hole": 539.38, "LAK, whole hole": 539.01}}, "absorption_with_the_defect": {"cross-section_in_Mb_at_every_0.5_eV_from_528_eV": {"r²SCAN, whole hole": "0.00 0.00 0.00 0.00 0.00 0.00 0.00 0.02 0.06 0.20 0.60 1.16 1.45 1.28 1.01 0.84 0.76 0.73 0.67 0.62 0.60 0.58 0.54 0.55 0.60 0.61 0.53 0.46 0.43 0.41 0.43 0.43 0.39 0.34 0.37 0.42 0.42 0.40 0.42 0.42 0.43", "r²SCAN, half a hole": "0.00 0.00 0.00 0.00 0.00 0.00 0.00 0.03 0.09 0.22 0.43 0.74 1.13 1.29 1.27 1.15 0.99 0.91 0.89 0.85 0.77 0.66 0.63 0.69 0.77 0.77 0.68 0.59 0.51 0.52 0.57 0.52 0.43 0.42 0.47 0.47 0.47 0.48 0.48 0.48 0.48", "LAK, whole hole": "0.00 0.00 0.00 0.00 0.00 0.00 0.00 0.02 0.07 0.25 0.70 1.21 1.40 1.21 0.94 0.78 0.74 0.72 0.63 0.57 0.57 0.55 0.50 0.51 0.56 0.58 0.52 0.46 0.42 0.40 0.42 0.42 0.39 0.35 0.37 0.41 0.41 0.40 0.42 0.42 0.42"}, "peaks_in_eV_(and_Mb)": {"r²SCAN, whole hole": "534.0 (1.45), 540.3 (0.62)", "r²SCAN, half a hole": "534.6 (1.29), 540.2 (0.78), 543.0 (0.57)", "LAK, whole hole": "533.9 (1.40), 540.4 (0.59)"}, "edge_eV": {"r²SCAN, whole hole": 532.59, "r²SCAN, half a hole": 532.58, "LAK, whole hole": 532.51}, "mean_energy_eV": {"r²SCAN, whole hole": 538.74, "r²SCAN, half a hole": 539.08, "LAK, whole hole": 538.71}}, "change_from_the_perfect_film_eV": {"edge": {"r²SCAN, whole hole": 0.45, "r²SCAN, half a hole": 0.37, "LAK, whole hole": 0.44}, "mean energy": {"r²SCAN, whole hole": -0.33, "r²SCAN, half a hole": -0.3, "LAK, whole hole": -0.31}}, "run_times": ["r²SCAN ground state, with core levels and field gradients, in VASP, 2 runs (167 to 168 atoms): 547 to 660 s each on 16 vCPUs (AMD EPYC, Intel Xeon).", "r²SCAN single point with a core hole, and its absorption at that density, in VASP, 2 runs (167 to 168 atoms): 1,757 to 1,794 s each on 16 vCPUs (Intel Xeon).", "r²SCAN single point with half a core hole, and its absorption at that density, in VASP, 2 runs (167 to 168 atoms): 1,940 to 2,054 s each on 16 vCPUs (AMD EPYC, Intel Xeon).", "LAK single point with a core hole, and its absorption at that density, in VASP, 2 runs (167 to 168 atoms): 1,495 to 1,853 s each on 16 vCPUs (AMD EPYC).", "LAK ground state, with core levels and field gradients, in VASP, 2 runs (167 to 168 atoms): 599 to 624 s each on 16 vCPUs (AMD EPYC)."]}